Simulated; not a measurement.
{"formula": "TaNiP2", "space_group": "Pnma", "property": "Seebeck coefficient against doping and temperature", "of": {"carriers": "holes"}, "method": {"name": "Boltzmann equation at a constant relaxation time, on r²SCAN's bands with spin–orbit coupling", "program": "The DFT code and BoltzTraP2 26.3.1", "known_error": "In our tests on six undoped semimetals at 300 K, it had the wrong sign in four, and missed the measured coefficients by 9 to 177 μV/K. In later tests with the DFT code on ScAs and WSi₂, whose bands overlap by over 1 eV, it had the right signs, and missed their small coefficients by up to 7 μV/K. Our only test on a doped crystal whose bands overlap by over 0.1 eV in r²SCAN was Cu₃SbSe₄, which is really a semiconductor, and there it missed measured coefficients by up to 340 μV/K. Our checks add no k-points between the lines that a note describes, so a value can occasionally be off by several times what they show, above all where many bands cross near an edge, as in a supercell."}, "notes": ["Each mass is that of one parabolic band with as many holes and the same conductivity or Seebeck coefficient. Those are of the holes alone, and count the undoped crystal's own among them.", "The values without an axis are for grains of all orientations side by side.", "While one sign of carrier conducts, the coefficient depends on how the relaxation time changes with energy, and not on its length. The second set of values has scattering in proportion to the density of states, which in doped crystals missed measurements by more, nearly always falling short, and sometimes had the wrong sign. Among undoped semimetals it had the measured sign in CoSi, NbP, NbAs, TaAs and ScAs, but on r²SCAN's bands not in Fe₂VAl.", "Doping only moves the Fermi level in the static crystal's bands, which is crude at 10²¹ per cm³. Phonon drag and polarons are left out, and whether the crystal can be so doped or so heated isn't calculated."], "caution": "Some of these results are doubtful; see the notes after them.", "values": {"net_doping_per_cm3": [1e+18, 1e+19, 1e+20, 1e+21], "seebeck_coefficient_microvolt_per_K": {"300 K": [9, 9, 9, 2], "600 K": [8, 8, 8, 7], "900 K": [5, 5, 5, 7]}, "seebeck_coefficient_with_scattering_by_density_of_states_microvolt_per_K": {"300 K": [-3, -3, -3, -4], "600 K": [3, 3, 2, 0], "900 K": [8, 8, 7, 6]}, "seebeck_coefficient_by_axis_microvolt_per_K": {"a": {"300 K": [-2, -2, -3, -13], "600 K": [-10, -10, -11, -14], "900 K": [-16, -16, -16, -16]}, "b": {"300 K": [21, 21, 20, 15], "600 K": [28, 28, 28, 28], "900 K": [27, 27, 28, 30]}, "c": {"300 K": [12, 12, 12, 6], "600 K": [10, 10, 10, 7], "900 K": [5, 5, 6, 5]}}, "conductivity_over_relaxation_time_1e18_per_ohm_m_s": {"300 K": [160, 160, 160, 160], "600 K": [160, 160, 160, 160], "900 K": [160, 160, 160, 160]}, "conductivity_over_relaxation_time_by_axis_1e18_per_ohm_m_s": {"a": {"300 K": [200, 200, 200, 190], "600 K": [200, 200, 190, 190], "900 K": [190, 190, 190, 190]}, "b": {"300 K": [170, 170, 170, 190], "600 K": [170, 170, 170, 190], "900 K": [170, 170, 180, 190]}, "c": {"300 K": [110, 110, 110, 110], "600 K": [100, 100, 100, 110], "900 K": [100, 100, 100, 110]}}, "undoped_seebeck_coefficient_microvolt_per_K": {"300 K": 9, "600 K": 8, "900 K": 5}, "undoped_seebeck_coefficient_with_scattering_by_density_of_states_microvolt_per_K": {"300 K": -3, "600 K": 3, "900 K": 8}, "undoped_seebeck_coefficient_by_axis_microvolt_per_K": {"a": {"300 K": -2, "600 K": -10, "900 K": -16}, "b": {"300 K": 21, "600 K": 28, "900 K": 27}, "c": {"300 K": 12, "600 K": 10, "900 K": 5}}, "undoped_conductivity_over_relaxation_time_1e18_per_ohm_m_s": {"300 K": 160, "600 K": 160, "900 K": 160}, "undoped_conductivity_over_relaxation_time_by_axis_1e18_per_ohm_m_s": {"a": {"300 K": 200, "600 K": 200, "900 K": 190}, "b": {"300 K": 170, "600 K": 170, "900 K": 170}, "c": {"300 K": 110, "600 K": 100, "900 K": 100}}, "undoped_carriers_of_each_sign_per_cm3": {"300 K": 1.4e+21, "600 K": 1.5e+21, "900 K": 1.7e+21}, "fermi_level_below_the_valence_band_top_eV": {"300 K": [0.32, 0.32, 0.33, 0.37], "600 K": [0.32, 0.32, 0.32, 0.37], "900 K": [0.32, 0.32, 0.32, 0.37]}, "conductivity_mass_in_electron_masses": {"300 K": [0.56, 0.56, 0.57, 0.64], "600 K": [0.61, 0.61, 0.61, 0.66], "900 K": [0.67, 0.67, 0.67, 0.72]}, "seebeck_mass_in_electron_masses": {"300 K": [1.7, 1.7, 1.7, 1.7], "600 K": [1.7, 1.7, 1.7, 1.7], "900 K": [1.6, 1.6, 1.6, 1.6]}, "highest_power_factor_over_relaxation_time_1e10_W_per_m_K2_s": {"300 K": 1.3, "600 K": 0.98, "900 K": 0.76}, "doping_at_that_power_factor_per_cm3": {"300 K": 1e+17, "600 K": 1e+20, "900 K": 1e+21}, "seebeck_coefficient_at_that_power_factor_microvolt_per_K": {"300 K": 9, "600 K": 8, "900 K": 7}, "overlap_of_these_bands_eV": 0.66}, "structure": {"cell": {"a": 5.401, "b": 3.327, "c": 12.148}, "sites": [["Ta", "4c", 0.0136, 0.25, 0.1702], ["Ni", "4c", 0.0207, 0.25, 0.414], ["P", "4c", 0.1397, 0.25, 0.6904], ["P", "4c", 0.1934, 0.25, 0.9642]], "relaxed_in": "r²SCAN", "starting_structure": "a calculated one from the Materials Project"}, "ground_state": {"method": "r²SCAN", "program": "dft", "energy_above_hull_meV_per_atom": 8, "magnetic_order": "none"}, "notes_on_the_results": {"notes": ["The undoped crystal's own electrons and holes change the coefficient by 10 μV/K or more up to 10²¹ per cm³ at 300 K, up to 10²¹ at 600 K and up to 10²¹ at 900 K, and the second set's often at heavier doping and lower temperature too. Those values hang on the overlap, and on giving electrons and holes the same relaxation time. r²SCAN can close a real gap.", "The bands have an overlap of 0.66 eV, against an overlap of 0.69 eV without spin–orbit coupling. A narrow gap or an overlap can change much with the method, and these results with it.", "The sums count the calculated bands' states within 1.2 eV of the band edges, with BoltzTraP2's limit on the Fermi function's argument (fd._FD_XMAX) set to 60. For the second set, our script finds the mean squared velocity at each energy in bins of 0.005 meV, on up to eight randomly shifted k-meshes.", "BoltzTraP2 interpolated the bands from 2,483 k-points that symmetry leaves distinct, and misses further points near the edges by about 6 meV. The crystal's lattice planes lie up to 12.1 Å apart, so each k-point near a band edge was put on a line of 16 across the zone, at right angles to those planes. As a check, the sums were repeated with lines of half as many, and with a Fourier series that is smoother from one line to the next, and on a coarser mesh of the interpolated bands, each time with other random shifts. That changes the given tables of Seebeck coefficients and conductivities by 2% or less, with a coefficient's size taken as at least 86 μV/K and at most 500.", "If the real crystal has a gap, even HSE06 may leave it too narrow or closed, since the structure was relaxed without one, which can move the bonds that set it.", "The undoped values hang on the overlap, and the coefficient above all on the assumption that electrons and holes have the same relaxation time. At 300 K the two sets disagree even in its sign, so the bands alone don't settle it.", "The highest power factor is sought among the dopings of 10¹⁷ to 10²¹ per cm³ that give the coefficient the carriers' own sign, and leave the Fermi level within 0.5 eV of the overlap. At 300 and 900 K it is still rising at one of those limits. At 300, 600 and 900 K its coefficient is under 100 μV/K in size, so the carriers' own conduction of heat would leave a poor thermoelectric."]}, "run_times": {"this_property": ["r²SCAN+SOC single point with band energies, 14 runs (16 atoms, 264 k-points): from 50 s (bands at 42 k-points) to 4.5 min (bands at 219 k-points) on 16 vCPUs, summing to 27 min.", "BoltzTraP2, band interpolation and Boltzmann transport, 4 runs (16 atoms, 16 bands): from 74 s (1,623 irreducible k-points) to 2.5 min (2,483 irreducible k-points) on 4 vCPUs, summing to 6.8 min.", "Together these used 7.7 vCPU-hours."]}}